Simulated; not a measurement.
{"formula": "SrPt2Bi4", "space_group": "P4_2/mnm", "property": "Bader charges", "method": {"name": "r²SCAN+rVV10, with Bader's analysis of the density", "program": "our DFT code", "known_error": "In our tests on over 100 crystals, our DFT code's and VASP's mean charges of an element differed by 0.01 e in the median, and by about 0.3 e at most, in perchlorates, where our DFT code's match a calculation with all the electrons."}, "notes": ["A Bader charge is not an oxidation state: in a salt it's usually smaller, and in an alloy it also counts how the atoms share the space.", "Our own script averages the atoms' charges, and gives any maximum of the density on a bond between two like atoms of a non-metal or metalloid to those atoms.", "Electrons between the atoms, as in an electride, count as an atom's unless the density has a maximum there.", "The values leave out spin–orbit coupling."], "structure": {"cell": {"a": 9.181, "c": 4.451}, "sites": [["Sr", "2a", 0, 0, 0], ["Pt", "4f", 0.2672, 0.2672, 0], ["Bi", "8i", 0.195, 0.5671, 0]], "relaxed_in": "r²SCAN+rVV10", "starting_structure": "a calculated one from the Alexandria database"}, "values": {"mean_charges_e": {"Sr": 1.43, "Pt": -1.06, "Bi": 0.17}, "mean_basin_volumes_Å3": {"Sr": 20.6, "Pt": 27.4, "Bi": 28.1}}, "ground_state": {"method": "r²SCAN+rVV10", "program": "our DFT code", "energy_above_hull_meV_per_atom": 106, "magnetic_order": "none"}, "run_times": {"this_property": ["Our DFT code, r²SCAN+rVV10 single point with Bader charges (14 atoms, 224 k-points): 16 s on 16 vCPUs (Intel Xeon)."]}}